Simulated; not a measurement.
{"formula": "Mg3Sb", "space_group": "I4/mmm", "property": "optical response and colour of a metal", "method": {"name": "r²SCAN", "program": "dft", "known_error": "In our tests on 21 metals, its reflectance near 633 nm missed the measured one by 4 percentage points in the median, but by 19 to 28 in copper, TiN and AuAl₂, and in an earlier test by 38 in VN."}, "notes": ["The spectrum is that of independent particles, without local fields or spin–orbit coupling. The free electrons' damping isn't calculated, but taken as 0.1 eV. The transitions between bands are smeared by 0.1 eV, and their lifetimes, which would smooth peaks and dips, are left out.", "A reflectance is a flat surface's at normal incidence, and the colour is that of its mirror reflection in daylight. They and ε are means over polarisations. The film is free-standing and has that mean ε, and the sunlight is AM1.5G. The sphere is far smaller than the wavelength, and a value for a range is a mean over photon energy. The dip is the lowest clear local minimum from 390 to 750 nm, and its place is only rough.", "The lowest plasmon is taken as the first energy at which ε₁ rises through zero with an ε₂ under 2, or under 5 if that zero is sharp. The strongest peak of energy loss can lie far higher. Over 8 eV ε₁ often grazes zero, so the plasmon can be many eV wide, and another zero could have counted. Its energy hasn't been tested against measurement."], "caution": "The crystal's structure or ground state is in some doubt; see the notes after the results.", "structure": {"cell": {"a": 4.305, "c": 19.576}, "sites": [["Mg", "4c", 0, 0.5, 0], ["Mg", "4d", 0, 0.5, 0.25], ["Mg", "4e", 0, 0, 0.1264], ["Sb", "4e", 0, 0, 0.3867]], "relaxed_in": "r²SCAN", "starting_structure": "a calculated one from the Alexandria database"}, "values": {"unscreened_plasma_energy_of_free_electrons_eV": 5.18, "polarisation_of_plasmon_and_onset": "none, as they are those of the mean ε", "lowest_plasmon_eV": 13.03, "interband_onset_eV": null, "reflectance_percent": {"450 nm": 59, "550 nm": 63, "633 nm": 62, "650 nm": 61}, "permittivity_at_633_nm": {"ε1": -6.8, "ε2": 26}, "dip_in_reflectance": {"wavelength_nm": 440, "reflectance_percent": 58}, "interband_ε2": {"0.5 eV": 53, "0.75 eV": 37, "1 eV": 24, "1.25 eV": 32, "1.5 eV": 40, "2 eV": 25, "3 eV": 21, "5 eV": 3.7}, "plasmonic_quality_−ε1/ε2_at_633_nm": 0.27, "colour_CIELAB": {"L*": 83, "a*": 0, "b*": 2, "C*": 2}, "sunlight_absorbed_by_an_opaque_piece_percent": 35, "daylight_through_a_10_nm_film_percent": 19, "width_of_hyperbolic_range_eV": 0.0, "absorption_of_a_small_sphere_in_water_um2_per_um3": {"400 to 700 nm": 12, "700 to 1350 nm": 4.5}, "mean_interband_ε2_from_800_to_2500_nm": 36}, "ground_state": {"method": "r²SCAN", "program": "dft", "energy_above_hull_meV_per_atom": 143, "magnetic_order": "none"}, "notes_on_the_results": {"notes": ["The mean ε₁ first rises through zero at 1.12 eV, but with an ε₂ of 27 that is too damped to count as a plasmon. The lowest zero that is sharp, or has little loss, is the plasmon at 13.03 eV.", "Up to 8 eV, the mean ε₂ of the transitions between bands has a local peak of 43 at 1.4 eV. It is already over 1 at 0.3 eV, the lowest energy that is looked at, so no onset is given. A clear window, in which it stays under 1 just above the plasmon, is looked for only where the plasmon lies under 5 eV.", "At 633 nm, by axis, ε is −1.4 + 22i across c and −18 + 32i along c. Depending on the polarisation, it reflects 57% across c and 72% along c, a contrast of 15 points.", "The absorption of a small sphere of it in water has no strong, clear peak between 0.5 and 5 eV, but rises to 88 μm² per μm³ by 5 eV. The sphere's plasmon needs ε₁ near −3.5 and a small ε₂.", "From 1.35 eV to 1.44 eV, ε₁ is negative for one polarisation and positive for another. But to count as hyperbolic it has to be larger in size than ε₂ in both, and no such range is 0.05 eV wide. Within that stretch it comes nearest at 1.41 eV, where ε is −3.3 + 38i across c and 5.8 + 56i along c.", "The remaining notes are on the crystal's structure and ground state.", "Another structure of this formula, one from the Materials Project in space group Pm-3m, lies 8 meV per atom below the crystal."]}, "run_times": {"this_property": ["r²SCAN single point with independent-particle optics (8 atoms, 400 k-points, 200-point k-mesh for the optics, 100 bands, k·p interpolation between the k-points): 51 s on 4 vCPUs (AMD EPYC)."]}}